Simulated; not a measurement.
{"formula": "Sr2Mg4InGe3", "space_group": "P-4m2", "property": "orbital make-up of the electronic states", "method": {"name": "r²SCAN, with Löwdin's projections of the states", "program": "our DFT code", "known_error": "In our tests on 61 crystals, our DFT code and VASP agreed within 0.05 eV on a centre and 1 point on a share nine times in ten, but another choice of orbitals often changes a share by 10 to 60% of itself, and typically moves a centre by 0.1 eV, or by 0.3 for an early metal's d and 0.7 for a metal's p."}, "notes": ["Our DFT code projects the states on free atoms' orbitals, made orthogonal by Löwdin's method, and our own script averages over energy, so counts and shares are approximate.", "A shell's centre is the mean energy of the middle 80% of its filled states, over all its element's atoms, and its marks are the means around their 10% and 90% points. Its count includes its share of the bonds, so a formally empty shell has one too.", "Energies are from the Fermi level, and states are counted down to −17 eV. A shell may have gaps between its marks, so its centre is a mean and needn't be a level. Weight in a distant band can pull a mark far out, and the centre too.", "Densities of states are of both spins, and are converged to about 5%, except beside narrow peaks and in dips. Those at the Fermi level are averaged over about 0.1 eV, so beside a steep edge they take in its tail.", "The rest of the states lies in shells that aren't named, such as most elements' outer s, or in no orbital, as between the atoms. Most metals' empty p shells aren't projected on, so their neighbours' counts and shares take in part of that weight.", "The empty d shell of Sr is projected on for the shares, and not for the counts.", "The d shell of Sr is wide enough to take in part of the neighbours' states, so its weight at the Fermi level can be too high.", "These states are calculated without spin–orbit coupling, which would split In 5p."], "values": {"filled_shells": {"In 5s": {"electrons_per_atom": 1.5, "centre_eV": -5.3, "lower_mark_eV": -7.9, "upper_mark_eV": -1.7}, "In 5p": {"electrons_per_atom": 2.8, "centre_eV": -2.18, "lower_mark_eV": -6.8, "upper_mark_eV": -0.5}, "Ge 4s": {"electrons_per_atom": 1.7, "centre_eV": -8.18, "lower_mark_eV": -9.1, "upper_mark_eV": -4.5}, "Ge 4p": {"electrons_per_atom": 4.2, "centre_eV": -1.98, "lower_mark_eV": -4.0, "upper_mark_eV": -0.6}}, "states_at_the_fermi_level_per_eV_per_atom": 0.23, "mean_states_per_eV_per_atom_in_ranges_from_the_fermi_level": {"−1.5 to 0 eV": 0.49, "−0.3 to 0 eV": 0.29, "0 to 0.3 eV": 0.22, "0 to 1.5 eV": 0.2}, "shares_at_the_fermi_level_percent": {"Ge 4p": 52, "In 5p": 18, "Sr 4d": 16, "In 5s": 5, "Ge 4s": 3, "the rest": 7}, "states_at_the_fermi_level_per_eV_per_atom_of_its_element": {"Sr 4d": 0.18, "In 5s": 0.1, "In 5p": 0.41, "Ge 4s": 0.021, "Ge 4p": 0.39}}, "structure": {"cell": {"a": 4.564, "c": 11.673}, "sites": [["Sr", "2g", 0, 0.5, 0.2443], ["Mg", "1a", 0, 0, 0], ["Mg", "1b", 0.5, 0.5, 0], ["Mg", "2g", 0, 0.5, 0.6425], ["In", "1c", 0.5, 0.5, 0.5], ["Ge", "1d", 0, 0, 0.5], ["Ge", "2g", 0, 0.5, 0.8667]], "relaxed_in": "r²SCAN", "starting_structure": "a calculated one from the Alexandria database"}, "ground_state": {"method": "r²SCAN", "program": "our DFT code", "energy_above_hull_meV_per_atom": 57, "magnetic_order": "none"}, "notes_on_the_results": {"notes": ["Within 1.5 eV of the Fermi level the density of states, per eV and atom and averaged over about 0.1 eV, is highest (0.72) at −1.10 eV. It stays above half of that from −2.63 to −0.43 eV, which reaches beyond those 1.5 eV. Within 1.5 eV of the Fermi level it is lowest (0.003) at +0.70 eV."]}, "run_times": {"this_property": ["Our DFT code, r²SCAN single point with density of states, 2 runs (10 atoms, 192 k-points, 1,350-point k-mesh for the density of states): 29 to 31 s each on 16 vCPUs (AMD EPYC).", "Of these, the runs added for the analysis of the shells (methods run: r²SCAN) used 8.3 vCPU-minutes.", "Of these, the runs added for the analysis of the Fermi level (methods run: r²SCAN) used 7.7 vCPU-minutes.", "A calculation may also rest on runs that weren't added for it."]}}